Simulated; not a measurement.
{"formula": "AlPoBr", "space_group": "P2_1/c", "property": "spin–orbit splittings at the band edges", "method": {"name": "r²SCAN with spin–orbit coupling", "program": "dft", "known_error": "In our tests on 11 semiconductors with no atom heavier than tellurium, r²SCAN's split-off energies were typically 5% under the measured ones (in Carrier and Wei, arXiv:cond-mat/0403409), while its gaps are usually too narrow, and its spin splittings have had only one test against measurement (Sakano et al., arXiv:1205.3005)."}, "notes": ["The bands, and so the gap, were made self-consistent with spin–orbit coupling, with no atom moved.", "The crystal has an inversion, which with time reversal keeps every level twofold, so no band's spins are split.", "Coordinates of k are in the reciprocal axes of the conventional cell.", "The remaining notes are on the crystal's structure and ground state.", "Rough estimates, from structures that learned potentials relaxed, put some other structures of this formula higher, and DFT didn't calculate them.", "Nearly all the compounds of Po from which the hull is built are copies of like elements' compounds, so a missing competing phase is likelier than usual.", "Without spin–orbit coupling, the gap in r²SCAN+rVV10 of a compound of Pb, Bi or Po can be far wider than the real one, as it is in PbTe and Bi₂Te₃.", "With spin–orbit coupling a gap in r²SCAN+rVV10 is usually too narrow, so it needn't be nearer the real one than the gap without."], "caution": "Some of these results are doubtful; see the notes after them.", "structure": {"cell": {"a": 7.622, "b": 7.354, "c": 8.114, "beta": 117.25}, "sites": [["Al", "4e", 0.0502, 0.1973, 0.4092], ["Po", "4e", 0.1928, 0.6492, 0.9258], ["Br", "4e", 0.328, 0.1337, 0.0868]], "relaxed_in": "r²SCAN+rVV10", "starting_structure": "a guess, made by putting other elements into another crystal's structure, with its cell estimated from like compounds, by learned potentials and a fit to DFT's volumes"}, "values": {"r²SCAN_gap_without_the_coupling_eV": 2.77, "r²SCAN_gap_with_the_coupling_eV": 2.2, "valence_top_at": "Γ", "conduction_bottom_at": "near k = (0.09, 0, −0.1)", "valence_spin_splitting_meV": 0, "valence_spin_splitting_coefficient_α_eV_Å": 0, "conduction_spin_splitting_meV": 0, "conduction_spin_splitting_coefficient_α_eV_Å": 0}, "ground_state": {"method": "r²SCAN+rVV10", "program": "dft", "energy_above_hull_meV_per_atom": 0, "magnetic_order": "none"}, "notes_on_the_results": {"notes": ["Without the coupling, the valence edge at Γ has three levels within 362 meV. With it, the second pair of levels there lies 303 meV lower than the first, and the third 727 meV lower. The closest fit to one threefold level has a split-off energy of 517 meV. That doesn't count as a value, since levels so far apart may be unrelated, and fit by chance.", "Without the coupling, the conduction edge isn't a threefold level that lies clear of the other bands, so it gets no split-off energy."]}, "run_times": {"this_property": ["r²SCAN single point (12 atoms, 3×3×3 k-mesh): 9 s on 4 vCPUs (Intel Xeon).", "r²SCAN single point (12 atoms, 5×5×5 k-mesh): 6 s on 16 vCPUs (AMD EPYC).", "r²SCAN single point with band energies (12 atoms, 3×3×3 k-mesh, bands at 73 k-points): 16 s on 16 vCPUs (Intel Xeon).", "r²SCAN single point with band energies (12 atoms, 3×3×3 k-mesh, bands at 20 k-points): 40 s on 4 vCPUs (Intel Xeon).", "r²SCAN+SOC single point with band energies (12 atoms, 3×3×3 k-mesh, with a search for the band edges over many further k-points): 4.2 min on 16 vCPUs (AMD EPYC).", "Together these used 76 vCPU-minutes."]}}